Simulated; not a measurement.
{"formula": "YNiF6", "space_group": "P-1", "property": "Bader charges", "method": {"name": "r²SCAN+U (U = 2.4 eV on Ni), with Bader's analysis of the density", "program": "our DFT code", "known_error": "In our tests on over 100 crystals, our DFT code's and VASP's mean charges of an element differed by 0.01 e in the median, and by about 0.3 e at most, in perchlorates, where our DFT code's match a calculation with all the electrons."}, "notes": ["Sites are numbered by element in the order of the structure's list, and are given only where an element's atoms differ by 0.05 e or more.", "A Bader charge is not an oxidation state: in a salt it's usually smaller, and in an alloy it also counts how the atoms share the space.", "Our own script averages the atoms' charges, and gives any maximum of the density on a bond between two like atoms of a non-metal or metalloid to those atoms.", "The remaining notes are on the crystal's structure and ground state.", "In our tests on five chlorides and bromides, the gap in r²SCAN with a U was up to 1.5 eV too narrow. We have tested no fluoride, whose gap may be several eV too narrow.", "r²SCAN+U can choose the wrong magnetic order, or give one to a crystal that really has none.", "With a U, an order of the d orbitals can distort a crystal far more than it really does."], "caution": "The crystal's structure or ground state is in some doubt; see the notes after the results.", "structure": {"cell": {"a": 5.025, "b": 5.156, "c": 5.437, "alpha": 64.11, "beta": 65.35, "gamma": 62.34}, "sites": [["Y", "1a", 0, 0, 0], ["Ni", "1h", 0.5, 0.5, 0.5], ["F", "2i", 0.1335, 0.7272, 0.7323], ["F", "2i", 0.2779, 0.58, 0.2751], ["F", "2i", 0.4046, 0.1395, 0.7367]], "relaxed_in": "r²SCAN+U (U = 2.4 eV on Ni)", "starting_structure": "a calculated one from the Alexandria database"}, "values": {"mean_charges_e": {"Y": 2.44, "Ni": 1.8, "F": -0.71}, "charges_of_unlike_sites_e": {"F1": -0.74, "F2": -0.66, "F3": -0.72}, "mean_basin_volumes_Å3": {"Y": 12.6, "Ni": 6.9, "F": 14.8}}, "ground_state": {"method": "r²SCAN+U", "program": "our DFT code", "energy_above_hull_meV_per_atom": 74, "magnetic_order": "ferromagnetic", "kind_of_order_is_decided_in_this_method": false}, "notes_on_the_results": {"notes": ["The remaining notes are on the crystal's structure and ground state.", "The crystal's relaxation began in space group Fm-3m with 8 atoms in the primitive cell, and didn't keep that symmetry.", "The magnetic order is undecided, since the lowest states are too close to rank with confidence.", "The gap depends on the order: in r²SCAN+U and on the same k-points, another state, with opposed spins and no net moment, has a gap that is 0.24 eV wider."]}, "run_times": {"this_property": ["Our DFT code, r²SCAN+U single point with Bader charges (16 atoms, 210 k-points, spin-polarised): 66 s on 16 vCPUs (AMD EPYC)."]}}